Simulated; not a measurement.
{"formula": "Ti4ZnAl11", "space_group": "P4mm", "property": "optical response and colour of a metal", "method": {"name": "r²SCAN", "program": "dft", "known_error": "In our tests on 21 metals, its reflectance near 633 nm missed the measured one by 4 percentage points in the median, but by 19 to 28 in copper, TiN and AuAl₂, and in an earlier test by 38 in VN."}, "notes": ["The spectrum is that of independent particles, without local fields or spin–orbit coupling. The free electrons' damping isn't calculated, but taken as 0.1 eV. The transitions between bands are smeared by 0.1 eV, and their lifetimes, which would smooth peaks and dips, are left out.", "A reflectance is a flat surface's at normal incidence, and the colour is that of its mirror reflection in daylight. They and ε are means over polarisations. The film is free-standing and has that mean ε, and the sunlight is AM1.5G. The sphere is far smaller than the wavelength, and a value for a range is a mean over photon energy.", "The lowest plasmon is taken as the first energy at which ε₁ rises through zero with an ε₂ under 2, or under 5 if that zero is sharp. The strongest peak of energy loss can lie far higher. Over 8 eV ε₁ often grazes zero, so the plasmon can be many eV wide, and another zero could have counted. Its energy hasn't been tested against measurement."], "structure": {"cell": {"a": 3.883, "c": 16.435}, "sites": [["Ti", "1a", 0, 0, 0], ["Ti", "1a", 0, 0, 0.2374], ["Ti", "1b", 0.5, 0.5, 0.5016], ["Ti", "1b", 0.5, 0.5, 0.7373], ["Zn", "1a", 0, 0, 0.7416], ["Al", "1a", 0, 0, 0.4949], ["Al", "1b", 0.5, 0.5, 0.2438], ["Al", "1b", 0.5, 0.5, 0.9899], ["Al", "2c", 0.5, 0, 0.118], ["Al", "2c", 0.5, 0, 0.3695], ["Al", "2c", 0.5, 0, 0.6211], ["Al", "2c", 0.5, 0, 0.8654]], "relaxed_in": "r²SCAN", "starting_structure": "a calculated one from the Materials Project"}, "values": {"unscreened_plasma_energy_of_free_electrons_eV": 3.56, "least_unscreened_plasma_energy_over_polarisations_eV": 2.46, "polarisation_of_plasmon_and_onset": "across c", "lowest_plasmon_eV": 16.46, "interband_onset_eV": null, "reflectance_percent": {"450 nm": 51, "550 nm": 57, "633 nm": 57, "650 nm": 57}, "permittivity_at_633_nm": {"ε1": 4.7, "ε2": 28}, "interband_ε2": {"0.5 eV": 31, "0.75 eV": 33, "1 eV": 32, "1.25 eV": 26, "1.5 eV": 27, "2 eV": 27, "3 eV": 16, "5 eV": 17}, "colour_CIELAB": {"L*": 80, "a*": -3, "b*": 5, "C*": 6}, "sunlight_absorbed_by_an_opaque_piece_percent": 44, "daylight_through_a_10_nm_film_percent": 17, "width_of_hyperbolic_range_eV": 0.0, "absorption_of_a_small_sphere_in_water_um2_per_um3": {"400 to 700 nm": 12, "700 to 1350 nm": 3.9}, "mean_interband_ε2_from_800_to_2500_nm": 30}, "ground_state": {"method": "r²SCAN", "program": "dft", "energy_above_hull_meV_per_atom": 15, "magnetic_order": "none"}, "notes_on_the_results": {"notes": ["The free electrons' plasma energy is 3.56 eV (4.0 across c and 2.5 along c). The plasmon is given for light polarised across c, where the crystal conducts best. That polarisation's ε₁ first rises through zero at 0.70 eV, but with an ε₂ of 25 that is too damped to count as a plasmon. The lowest zero that is sharp, or has little loss, is the plasmon at 16.46 eV.", "Up to 8 eV, the mean ε₂ of the transitions between bands has a local peak of 20 at 4.4 eV. For light polarised across c, the ε₂ of the transitions between bands is already over 1 at 0.3 eV, the lowest energy that is looked at, so no onset is given. A clear window, in which it stays under 1 just above the plasmon, is looked for only where the plasmon lies under 5 eV.", "At 633 nm, by axis, ε is 8.1 + 27i across c and −2.2 + 30i along c. Depending on the polarisation, it reflects 55% across c and 61% along c, a contrast of 7 points by the unrounded values.", "The absorption of a small sphere of it in water has no strong, clear peak between 0.5 and 5 eV, but rises to 31 μm² per μm³ by 5 eV. The sphere's plasmon needs ε₁ near −3.5 and a small ε₂.", "From 1.89 eV to 2.93 eV, ε₁ is negative for one polarisation and positive for another, and that is the widest of several such stretches. But to count as hyperbolic it has to be larger in size than ε₂ in both, and no such range is 0.05 eV wide. Within that stretch it comes nearest at 2.80 eV, where ε is 2.1 + 18i across c and −1.5 + 13i along c."]}, "run_times": {"this_property": ["r²SCAN single point with independent-particle optics (16 atoms, 256 k-points, 128-point k-mesh for the optics, 144 bands, k·p interpolation between the k-points): 69 s on 4 vCPUs (AMD EPYC)."]}}